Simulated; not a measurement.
{"molecule": "SnH3(hmds)", "what": "The cross section and rate for the ionisation of (bis(trimethylsilyl)amido)trihydridotin by electrons, with its polarisability, in the gas", "formula": "C6H21NSi2Sn", "ligands": {"hmds": "bis(trimethylsilyl)amido"}, "about": "Each species is calculated as one molecule in vacuum, in its lowest form found. Molecules are chosen to fill series, and some have never been made.", "series": ["The ions of MH3(hmds), in the gas", "The ions of SnH3X, in the gas"], "method": {"structure": "The lowest form found of the neutral, a singlet, from starts that the learned potential OrbMol-v2 proposed. It was relaxed in ωB97X-D3(BJ), in PySCF.", "cross_section": "The binary-encounter-Bethe (BEB) model of Kim and Rudd (Phys. Rev. A 50, 3954), a formula with no fitted constant, on the binding and kinetic energies of Hartree–Fock orbitals from PySCF 2.15.1. Those are in def2-TZVP. The level with the largest share (96%) of the orbital that ωB97X-D3(BJ)'s ion lacks is moved to ωB97M-V's vertical ionisation energy, as is any that lies above that, and the others keep Hartree–Fock's energies, which are often too deep. The rates depend strongly on those levels, so they're rougher than the peak. It's the total over all the ions that a collision gives, but leaves out excitation followed by autoionisation. Orbitals of like energies are listed together. Atoms beyond Ne have that basis uncontracted, and SBKJC core potentials, after Huo and Kim (Chem. Phys. Lett. 319, 576). Ionisation from those cores is left out.", "on_G₀W₀'s_levels": "The same sum, on ωB97X-D3(BJ)'s orbitals in that basis, with their binding energies from PySCF's G₀W₀ (density-fitted, by analytic continuation), and with no level moved. Each estimates a band of the photoelectron spectrum, without spin–orbit coupling, though beyond about 20 eV a real band often breaks up into satellites. Levels that DFT puts deeper than 40 eV only keep DFT's energies, and are marked so. A level's make-up is Löwdin's, in the free atoms' orbitals.", "dipole_and_polarisability": "ωB97M-V without its VV10 term, in PySCF, with all electrons in x2c-TZVPPall and diffuse functions. The polarisability is the electronic part alone, from the dipole in small static fields."}, "checks_against_measurements": ["On 13 measured peak cross sections of main-group molecules (etchants, CO2 and halides of Si, Ga, Ge and Sn), BEB on Hartree–Fock's levels is off by a mean of 1.54 Å² (20.6%), and it misses the limits that were set beforehand (20% in values, 50% in their differences, and 85% of those with the right sign). Its mean signed error is -9.8%, and its largest is 3.71 Å². Its differences between related molecules are 38% off, and 10 of the 11 that are clearly not zero have the right sign. On those 13, BEB on G₀W₀'s levels is off by 22.7%, and misses the limits too. On 7 more (alcohols, oxides of nitrogen and C2H2), which are too few to judge, the two are off by 12.5% and 20.6%, or 16.1% and 19.5% with a rough value for SiMe4.", "The rates, and the cross sections away from the peak, aren't checked.", "On 240 measured photoelectron bands up to 20 eV, of 50 small closed-shell molecules with no metal (matched in order), G₀W₀ is off by a mean of 0.24 eV (1.6%) and at most 1.0 eV, which passes the limit of 3% that was set beforehand. On 58 measured first bands of closed shells, many with heavy atoms, G₀W₀ is off by a mean of 0.15 eV (1.3%) and at most 0.5 eV, which passes the limit of 3% that was set beforehand. Radicals' aren't checked.", "On 16 measured polarisabilities (of hydrides, halides, three metallocenes and OsO4), ωB97M-V is off by a mean of 0.31 Å³ (3.6%), which passes the limit of 6% that was set beforehand, as do its trends. It had no case like this one, so this counts as unchecked."], "vertical_ionisation_energy_eV": {"ωB97M-V": 8.54, "PBE0-D3(BJ)": 8.21, "r²SCAN-D4": 8.05, "B2GP-PLYP-D3(BJ)": 8.55}, "Hartree–Fock_orbitals_[binding_eV,kinetic_eV,electrons]": [[10.0, 36.9, 2, "moved to the ionisation energy"], [11.2, 31.7, 2], [11.5, 29.4, 4], [12.0, 16.4, 2], [12.1, 19.3, 2], [12.9, 24.2, 2], [13.0, 31.8, 2], [13.2, 28.1, 2], [14.3, 26.6, 6], [14.6, 25.5, 6], [15.1, 23.9, 6], [15.6, 22.9, 6], [16.1, 21.7, 2], [18.1, 24.6, 2], [18.6, 13.2, 2], [25.0, 32.9, 8], [25.9, 32.0, 2], [26.2, 28.4, 2], [29.6, 42.7, 2], [304.6, 435.9, 12], [422.0, 601.9, 2]], "BEB_cross_section_Å²": {"10 eV": 0.261, "12 eV": 0.785, "15 eV": 3.43, "20 eV": 10.7, "30 eV": 20.8, "50 eV": 28.7, "70 eV": 30.0, "100 eV": 28.8, "200 eV": 22.3, "500 eV": 12.8, "1000 eV": 7.69}, "its_peak": {"eV": 70, "Å²": 30.0}, "BEB_rate_coefficient_for_Maxwellian_electrons_m³_per_s": {"kT = 2 eV": {"value": 6.3e-16, "with_the_methods'_highest_and_lowest_ionisation_energies": [6.3e-16, 7.4e-16]}, "kT = 3 eV": {"value": 5.4e-15, "with_the_methods'_highest_and_lowest_ionisation_energies": [5.3e-15, 5.8e-15]}, "kT = 5 eV": {"value": 3.7e-14, "with_the_methods'_highest_and_lowest_ionisation_energies": [3.7e-14, 3.9e-14]}, "kT = 10 eV": {"value": 2e-13, "with_the_methods'_highest_and_lowest_ionisation_energies": [2e-13, 2.1e-13]}}, "on_G₀W₀'s_levels": {"G₀W₀_levels_[binding_eV,kinetic_eV,electrons,make-up]": [[8.9, 38.6, 2, "56% N 2p, 28% C 2p"], [10.3, 32.5, 2, "53% C 2p"], [10.7, 30.2, 4, "67% C 2p"], [11.3, 22.9, 2, "33% C 2p, 33% H 1s"], [11.4, 18.8, 2, "52% H 1s, 24% Sn 5p"], [12.0, 21.2, 2, "39% H 1s, 21% Sn 5p"], [12.0, 30.8, 2, "36% C 2p, 26% N 2p"], [12.2, 29.0, 2, "34% N 2p, 29% C 2p"], [13.4, 27.2, 6, "58% C 2p, 39% H 1s"], [13.7, 26.0, 6, "58% C 2p, 37% H 1s"], [14.2, 24.2, 6, "56% C 2p, 34% H 1s"], [14.5, 23.0, 6, "54% C 2p, 31% H 1s"], [14.9, 22.3, 2, "56% C 2p"], [16.3, 24.6, 2, "33% N 2p, 30% C 2p"], [17.1, 13.0, 2, "41% Sn 5s, 32% H 1s"], [21.9, 33.8, 8, "51% C 2s, 38% H 1s"], [22.5, 33.4, 2, "45% C 2s, 32% H 1s"], [22.8, 28.4, 2, "47% C 2s, 32% H 1s"], [24.8, 41.3, 2, "54% N 2s"], [278.7, 435.5, 12, "99% C 1s", "DFT's"], [390.9, 601.4, 2, "100% N 1s", "DFT's"]], "BEB_cross_section_Å²": {"10 eV": 0.167, "12 eV": 1.14, "15 eV": 4.99, "20 eV": 13.4, "30 eV": 24.6, "50 eV": 32.6, "70 eV": 33.7, "100 eV": 32.1, "200 eV": 24.6, "500 eV": 14.0, "1000 eV": 8.38}, "its_peak": {"eV": 67, "Å²": 33.8}, "BEB_rate_coefficient_for_Maxwellian_electrons_m³_per_s": {"kT = 2 eV": 8e-16, "kT = 3 eV": 6.9e-15, "kT = 5 eV": 4.7e-14, "kT = 10 eV": 2.4e-13}, "agreement": "Its first level, at 8.92 eV, is 4% above ωB97M-V's vertical ionisation energy. Its peak is 12% above that on Hartree–Fock's levels, and its rate at kT = 3 eV is 29% above theirs."}, "in_ωB97M-V": {"dipole_moment_D": 0.11, "mean_polarisability_Å³": 24.9}, "atoms_in_ωB97X-D3(BJ)_Å": "Sn 0.000 0.000 0.000; H -1.123 -1.132 0.598; H 0.354 1.144 1.216; H 1.420 -0.790 -0.509; C 1.794 2.233 -1.637; Si 0.005 2.306 -2.205; C 0.036 2.335 -4.078; C -0.732 3.907 -1.567; N -0.852 0.939 -1.579; Si -2.531 0.601 -1.835; C -2.785 -1.227 -2.157; C -3.215 1.526 -3.314; C -3.524 1.106 -0.326; H 2.300 1.318 -1.981; H 1.907 2.299 -0.543; H 2.334 3.092 -2.067; H 0.755 3.098 -4.420; H 0.362 1.362 -4.478; H -0.940 2.576 -4.519; H -0.179 4.781 -1.948; H -1.786 4.021 -1.866; H -0.693 3.936 -0.466; H -3.851 -1.436 -2.347; H -2.215 -1.544 -3.046; H -2.470 -1.854 -1.310; H -2.767 1.176 -4.256; H -4.300 1.336 -3.369; H -3.073 2.615 -3.246; H -3.191 0.575 0.581; H -4.595 0.886 -0.462; H -3.420 2.187 -0.139", "run_times": ["ωB97X-D3(BJ) relaxations of a neutral species, with its vibrations, and its single points in four functionals and with spin–orbit coupling, and its ions at that structure, its Hartree–Fock orbitals and its dipole in small fields, in PySCF (31 atoms): 1,602 s on 16 vCPUs (AMD EPYC).", "ωB97X-D3(BJ) single points of a neutral and its cation, with the neutral's Hartree–Fock orbitals and G0W0 levels, in PySCF (31 atoms): 413 s on 16 vCPUs (AMD EPYC)."]}